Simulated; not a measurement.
{"formula": "AgCd2AlS4", "space_group": "I-42m", "property": "dielectric response", "method": {"name": "r²SCAN perturbation theory, at 0 K", "program": "dft", "known_error": "In our tests against measurements, in r²SCAN, electronic permittivities over 5, in transition metals' compounds, were typically 16% too high (12 crystals), and static ones under 20 in those compounds were 13% off (10, mostly measured at room temperature)."}, "notes": ["The indices and the reflectance, at normal incidence, hold well below the gap and above the vibrations, and the polarisability is by Clausius and Mossotti's relation. A single permittivity is a mean over directions, and the single index and the reflectance follow from the mean electronic permittivity. The principal indices are listed lowest first, and the birefringence is their spread.", "Tensors have x along a and y in the plane of a and b, and a Born tensor is that of the atom at its site's listed position, with a row for each direction of the field.", "The listed frequencies are harmonic, at Γ and transverse, with each degenerate set given once. Stability away from Γ wasn't calculated.", "The static permittivity is for a cell that keeps its shape, so it leaves out any part from a piezoelectric strain.", "The remaining notes are on the crystal's structure and ground state.", "r²SCAN puts Cu's and Ag's filled d levels too high, so such a compound's gap is typically 0.6 to 1.1 eV too narrow, and can close."], "values": {"static_permittivity": 8.53, "electronic_permittivity": 5.34, "ionic_permittivity": 3.18, "refractive_index": 2.31, "principal_refractive_indices": [2.286, 2.324, 2.324], "birefringence": 0.038, "reflectance_below_the_gap": 0.157, "electronic_polarisability_Å3_per_formula_unit": 26.3, "static_permittivity_tensor": [[8.64, 0, 0], [0, 8.64, 0], [0, 0, 8.29]], "electronic_permittivity_tensor": [[5.4, 0, 0], [0, 5.4, 0], [0, 0, 5.23]], "born_charges_e": [{"site": "Ag", "mean": 1.06, "tensor": [[1.16, 0, 0], [0, 1.16, 0], [0, 0, 0.86]]}, {"site": "Cd", "mean": 2.21, "tensor": [[2.2, -0.01, 0], [0.01, 2.2, 0], [0, 0, 2.23]]}, {"site": "Al", "mean": 2.57, "tensor": [[2.56, 0, 0], [0, 2.56, 0], [0, 0, 2.58]]}, {"site": "S", "mean": -2.01, "tensor": [[-2.03, -0.02, 0.4], [-0.02, -2.03, 0.4], [0.37, 0.37, -1.98]]}], "infrared_active_frequencies_cm-1": [43, 59, 95, 154, 195, 229, 244, 278, 418, 429], "permittivity_that_each_adds": [0.04, 0.02, 0.1, 0.95, 0.61, 0.13, 0.03, 0.6, 0.26, 0.45], "other_optical_frequencies_cm-1": [62, 249, 273, 303, 350], "highest_polar_longitudinal_frequency_cm-1": 459}, "structure": {"cell": {"a": 5.821, "c": 10.988}, "sites": [["Ag", "2a", 0, 0, 0], ["Cd", "4d", 0, 0.5, 0.25], ["Al", "2b", 0, 0, 0.5], ["S", "8i", 0.227, 0.227, 0.3843]], "relaxed_in": "r²SCAN", "starting_structure": "a calculated one, made by putting other elements into a structure from the Materials Project or the Crystallography Open Database and relaxing it with the learned potential PET-OMat"}, "ground_state": {"method": "r²SCAN", "program": "dft", "energy_above_hull_meV_per_atom": 0, "magnetic_order": "none"}, "notes_on_the_results": {"notes": ["Of the 3.18 that the ions add to the mean permittivity, 0.95 comes from the vibration at 154 cm⁻¹ (kinetic energy 47% S, 20% Ag, 18% Al and 16% Cd), 0.61 from that at 195 cm⁻¹ (48% S, 41% Cd and 11% Al) and 0.60 from that at 278 cm⁻¹ (82% S and 10% Cd). The polar vibrations' mean frequency, weighted by what each adds and taken over inverse squares, is 196 cm⁻¹. That leaves out those under 95 cm⁻¹, which together add only 0.06.", "The lowest optical vibration's kinetic energy is 53% Ag, 34% Cd and 12% S, and the highest one's 60% Al and 40% S."]}, "run_times": {"this_property": ["r²SCAN DFPT Γ-point phonons, permittivity and Born charges with their ground state (8 atoms, 75 k-points, 144-point k-mesh for the field's response in a reduced basis): 1.8 min on 16 vCPUs (AMD EPYC)."]}}